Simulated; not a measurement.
{"formula": "YPd", "space_group": "Pm-3m", "property": "optical response and colour of a metal", "method": {"name": "r²SCAN", "program": "dft", "known_error": "In our tests on 21 metals, its reflectance near 633 nm missed the measured one by 4 percentage points in the median, but by 19 to 28 in copper, TiN and AuAl₂, and in an earlier test by 38 in VN."}, "notes": ["The spectrum is that of independent particles, without local fields or spin–orbit coupling. The free electrons' damping isn't calculated, but taken as 0.1 eV. The transitions between bands are smeared by 0.1 eV, and their lifetimes, which would smooth peaks and dips, are left out.", "A reflectance is a flat surface's at normal incidence, and the colour is that of its mirror reflection in daylight. They and ε are means over polarisations. The film is free-standing and has that mean ε, and the sunlight is AM1.5G. The sphere is far smaller than the wavelength, and a value for a range is a mean over photon energy.", "The lowest plasmon is taken as the first energy at which ε₁ rises through zero with an ε₂ under 2, or under 5 if that zero is sharp. The strongest peak of energy loss can lie far higher. Over 8 eV ε₁ often grazes zero, so the plasmon can be many eV wide, and another zero could have counted. Its energy hasn't been tested against measurement."], "values": {"unscreened_plasma_energy_of_free_electrons_eV": 6.53, "lowest_plasmon_eV": 11.13, "interband_onset_eV": null, "reflectance_percent": {"450 nm": 34, "550 nm": 48, "633 nm": 61, "650 nm": 61}, "permittivity_at_633_nm": {"ε1": -6.8, "ε2": 9.4}, "interband_ε2": {"0.5 eV": 2.5, "0.75 eV": 2.0, "1 eV": 2.6, "1.25 eV": 8.9, "1.5 eV": 13, "2 eV": 8.1, "3 eV": 5.3, "5 eV": 10}, "plasmonic_quality_−ε1/ε2_at_633_nm": 0.73, "colour_CIELAB": {"L*": 76, "a*": 5, "b*": 17, "C*": 18}, "sunlight_absorbed_by_an_opaque_piece_percent": 39, "daylight_through_a_10_nm_film_percent": 49, "absorption_of_a_small_sphere_in_water_um2_per_um3": {"400 to 700 nm": 33, "700 to 1350 nm": 8.3}, "mean_interband_ε2_from_800_to_2500_nm": 5.6}, "structure": {"cell": {"a": 3.498}, "sites": [["Y", "1a", 0, 0, 0], ["Pd", "1b", 0.5, 0.5, 0.5]], "relaxed_in": "r²SCAN", "starting_structure": "a calculated one from the Alexandria database"}, "ground_state": {"method": "r²SCAN", "program": "dft", "energy_above_hull_meV_per_atom": 34, "magnetic_order": "none"}, "notes_on_the_results": {"notes": ["The mean ε₁ first rises through zero at 2.78 eV, but with an ε₂ of 5.9 that is too damped to count as a plasmon. The lowest zero that is sharp, or has little loss, is the plasmon at 11.13 eV.", "Up to 8 eV, the mean ε₂ of the transitions between bands has local peaks of 13 at 1.5 eV, 10 at 4.8 eV and 11 at 6.0 eV. It is already over 1 at 0.3 eV, the lowest energy that is looked at, so no onset is given. A clear window, in which it stays under 1 just above the plasmon, is looked for only where the plasmon lies under 5 eV.", "Between 0.5 and 5 eV, a small sphere of it in water absorbs with its most prominent peak at 3.04 eV, where its cross-section for each volume is 41 μm² per μm³ and ε is 0.29 + 5.2i. The sphere's plasmon needs ε₁ near −3.5 and a small ε₂.", "The remaining notes are on the crystal's structure and ground state.", "The crystal lies 34 meV per atom above another structure of this formula, one from the Materials Project in space group Cmcm."]}, "run_times": {"this_property": ["r²SCAN single point with independent-particle optics (2 atoms, 1,372 k-points, 39 bands, k·p interpolation between the k-points): 17 s on 4 vCPUs (Intel Xeon)."]}}